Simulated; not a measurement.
{"formula": "HgP2", "space_group": "P6_3/mmc", "property": "surface energy and band edges", "of": {"face": "(0 0 0 1)", "termination": "half a plane of Hg, with P at 3.04 Å beneath it as cut"}, "method": {"name": "r²SCAN+rVV10 on a slab, with HSE06 for the band edges that are marked so", "program": "dft", "known_error": "In our tests on ten faces, ionisation energies were on average 0.4 eV off in HSE06 and 0.8 in r²SCAN, and up to 1.1 and 1.7 too low (MgO), and seven faces' affinities 0.3 and 0.4 eV off on average, and up to 0.9 and 1.2; the surface energy is untested."}, "notes": ["Layers, chains or molecules can stay where the learned potential left them, with forces under the limit, so the outer atoms' moves are unsure.", "The cut leaves half of one plane on each side, and a face that ends in a whole plane can have very different values.", "The cut breaks 21.7 Hg–Hg (3.26 Å) bonds per nm², for the two new faces together.", "The slab is bare and stoichiometric. A learned potential (PET-OMat) chose its cut and starting positions, from which r²SCAN+rVV10 relaxed it, with its middle held. A reconstruction may have been missed.", "The values leave out spin–orbit coupling."], "caution": "The crystal's structure or ground state is in some doubt; see the notes after the results.", "values": {"surface_energy_J_per_m2": 0.45, "ionisation_energy_eV": 5.03, "electron_affinity_eV": 4.64, "ionisation_energy_hse06_eV": 4.83, "electron_affinity_hse06_eV": 4.42, "gap_at_face_eV": 0.38, "tensile_surface_stress_averaged_over_directions_N_per_m": 0.1, "outer_atoms_move_out_from_slab_middle_A": {"Hg": -0.05}}, "structure": {"cell": {"a": 3.264, "c": 14.633}, "sites": [["Hg", "2b", 0, 0, 0.25], ["P", "4f", "1/3", "2/3", 0.042]], "relaxed_in": "r²SCAN+rVV10", "starting_structure": "a calculated one from the Alexandria database", "slab": {"atoms": 24, "thickness_A": 29.3, "surface_cell": {"a": 3.26, "b": 5.65, "gamma": 90.0}}}, "ground_state": {"method": "r²SCAN+rVV10", "program": "dft", "energy_above_hull_meV_per_atom": 38, "magnetic_order": "none"}, "notes_on_the_results": {"notes": ["Another cut of this face gives 0.23 J/m², as the mean of its two sides.", "The remaining notes are on the crystal's structure and ground state.", "Another structure of this formula, one built by analogy with a form of CdP₂, in space group Pna2_1, lies 34 meV per atom below the crystal.", "In r²SCAN+rVV10, a gap as narrow as this crystal's is often half the real one, or less."]}, "run_times": {"this_property": ["The learned potential PET-OMat, first guess at the structure, which DFT may not use (6 atoms): 12 s on 4 vCPUs (AMD EPYC).", "The learned potential PET-OMat, screening and relaxations of candidate slabs, 2 runs (at most 128 atoms): 96 s (1 face) and 4.9 min (13 faces) on 16 vCPUs (AMD EPYC).", "r²SCAN+rVV10 single point, 9 runs: from 5 s (6 atoms, 243 k-points) to 44 s (12 atoms, 45 k-points, cell with vacuum) on 4 vCPUs (Intel Xeon), summing to 3.1 min.", "r²SCAN+rVV10 single point, 2 runs (cell with vacuum): 29 s (24 atoms, 45 k-points) and 32 s (30 atoms, 18 k-points) on 16 vCPUs (Intel Xeon).", "r²SCAN+rVV10 relaxation in a fixed cell, 2 runs (cell with vacuum, 4 steps): 9 s (6 atoms, 49 k-points) and 22 s (12 atoms, 28 k-points) on 4 vCPUs (Intel Xeon).", "r²SCAN+rVV10 relaxation in a fixed cell, 3 runs (cell with vacuum): from 8 s (12 atoms, 49 k-points, 4 steps) to 2.5 min (30 atoms, 14 k-points, 22 steps) on 16 vCPUs (Intel Xeon), summing to 3.0 min.", "r²SCAN+rVV10 single point with band energies, 3 runs: from 5 s (6 atoms, 128 k-points, bands at 1 k-point) to 25 s (12 atoms, 81 k-points, bands at 19 k-points, cell with vacuum) on 4 vCPUs (Intel Xeon), summing to 45 s.", "r²SCAN+rVV10 single point with band energies (24 atoms, 45 k-points, bands at 37 k-points, cell with vacuum): 39 s on 16 vCPUs (Intel Xeon).", "HSE06 single point with band energies (6 atoms, 128 k-points, bands at 6 k-points): 11 s on 16 vCPUs (AMD EPYC).", "HSE06 single point, 2 runs (cell with vacuum): 5 s (6 atoms, 25 k-points) and 19 s (12 atoms, 15 k-points) on 16 vCPUs.", "Together these used 3.4 vCPU-hours.", "These runs were for 3 cuts of its faces together."]}}